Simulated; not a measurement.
{"material": "amorphous SiO₂/largely crystalline HfO₂ with an oxide layer of 75% Al and 25% Sr", "family": "dipole layers between amorphous silica and largely crystalline hafnia", "design": {"dopant": "Al", "codopant": "Sr", "share": 25}, "added_cations_1e14_per_cm2": {"Al": 5.44, "Sr": 1.81}, "method": "Learned potentials made this structure. NEP89 quenched the two films, and PET-MAD relaxed them, and then, with every mass set to 25 u, melted the middle of the stack at 5000 K, held it at 3200 K for 4.5 ps, cooled it to 1400 K in 9 ps and then to 100 K, and relaxed it. r²SCAN at 500 eV (PAW, Γ point, dipole correction) then relaxed it for up to 12 steps, towards 0.12 eV/Å. Atoms tagged 0 stayed where the potentials put them, and those tagged 2 moved as one body. The undoped stacks' and crystalline oxides' values were calculated beforehand in the DFT code, with the same PAW files. A threshold shift is the vacuum step of a blank, which is the same stack with a layer of HfO₂, less this stack's.", "check_against_measurements": "This method missed its check: for six elements, differences between mean shifts were 0.32 V off, where 0.25 was allowed and predicting no change gives 0.44. That supports a large change's direction, and not its size. The other quantities are unchecked. Measured with Al alone, in other stacks: +40 mV for each 10¹⁴/cm² (Suarez-Segovia et al., IEEE Electron Device Letters), and +0.12 V for 0.56 nm of its oxide (Zheng et al., IEEE Transactions on Electron Devices, 2022). Measured with Sr alone, in other stacks: the most negative of five caps of unknown dose (Kirsch et al., Applied Physics Letters, 2008), whose shifts were 0.25 to 0.6 V in size (Sivasubramani et al., VLSI Symposium 2007).", "limits": "There is no silicon channel, gate metal or fixed charge, and the layer was put at the interface by hand. The potentials have no explicit long-range electrostatics. PET-MAD's energies favour large dipoles more than r²SCAN's do, so it probably exaggerates differences between layers. The slab's free faces can set its gap. The melt's height is fixed by an assumed volume for each oxide, which the added thickness mostly repeats.", "note": "This is one small glass. Its step scatters from glass to glass by 0.6 to 1.2 V, depending on the layer, so only the mean of many is a prediction. A state's shares are as the DFT code divides it among the atoms, and another division would give other shares.", "zero_of_the_shifts": "The blank only adds HfO₂ to HfO₂, which should shift nothing, yet its vacuum step lies 0.26 ± 0.05 V from that of the stack with no layer, for an unknown cause. So the zero of these shifts is unsure by about that much, and those from the blank were mostly more negative than the measured ones. This layer's mean shift is negative from the blank and positive from the stack with no layer, so the calculation doesn't show which way it moves a threshold.", "threshold_shift_of_all_cells_V": {"mean": -0.218, "standard_error": 0.081, "cells": 128, "mean_from_the_stack_with_no_layer": 0.046}, "r2SCAN": {"vacuum_step_hafnia_less_silica_eV": -3.153, "slab_gap_eV": 2.502, "highest_filled_state_shares": {"Si": 0.04, "O": 0.94, "Hf": 0.0, "Al": 0.0, "Sr": 0.02}, "lowest_empty_state_shares": {"Si": 0.0, "O": 0.4, "Hf": 0.6, "Al": 0.0, "Sr": 0.0}, "threshold_shift_V": 1.287, "largest_force_left_eV_per_angstrom": 0.095, "dopants": {"Al": {"effective_coordination_number": 3.74, "oxygen_bond_angstrom": 1.772, "share_of_its_oxygens_on_Si": 0.68, "share_of_its_oxygens_on_Hf": 0.32}, "Sr": {"effective_coordination_number": 4.34, "oxygen_bond_angstrom": 2.426, "share_of_its_oxygens_on_Si": 0.8, "share_of_its_oxygens_on_Hf": 0.4}}, "Si_O_Si_bridges": 40, "oxygens_on_one_Si": 16, "O_O_bonds": 0}, "structure_from_the_learned_potentials": {"cell_angstrom": [10.5, 10.5, 29.0], "elements": "Si O O O O Si O Si O O O O O O O O Si O O O O Si Si O Si Si Si Si O O O O O O O O O Si O O O Si Si O O O Si O Si Si Si Si O O Si O O O O O O O Si Si O O Si Si O Si O O O O O O O Hf O O O O O O Hf Hf Hf Hf Hf Hf Hf O O Hf Hf Hf Hf Hf Hf Hf Hf Hf Hf O O O O O Hf O O O Hf O O Hf O O O O O O O O O O O O O Hf O O Hf O O O O O Hf O O O O O O Al Al O O Sr O Al O O O Al O O Al Al Sr O O", "tags": "0000011001100101111111111000100010000001101111100111010010010100111111102211121211121211122221211111122122122111212211122212221222112222111221121111111111111111111", "positions_angstrom": [[9.438, 1.567, 7.519], [3.667, 6.087, 7.679], [10.252, 8.343, 5.899], [7.912, 2.169, 7.672], [0.241, 3.894, 8.8], [0.423, 8.869, 11.932], [2.176, 2.328, 15.896], [0.986, 3.529, 7.427], [6.335, 0.138, 7.434], [6.969, 5.87, 11.721], [5.064, 2.318, 11.784], [3.45, 8.221, 9.202], [4.907, 9.695, 5.542], [0.887, 2.05, 11.337], [9.073, 8.654, 8.398], [0.28, 3.521, 18.038], [9.885, 5.861, 15.492], [6.739, 1.285, 13.542], [1.157, 5.547, 10.609], [4.124, 1.848, 14.142], [2.038, 8.721, 12.18], [6.27, 7.067, 10.862], [7.905, 2.428, 13.796], [4.111, 7.995, 14.114], [10.346, 5.069, 9.887], [6.342, 1.71, 7.789], [2.511, 9.424, 8.612], [1.383, 8.343, 6.102], [10.098, 8.666, 13.356], [2.467, 2.821, 7.549], [5.47, 8.047, 7.482], [5.261, 2.635, 6.973], [9.337, 5.902, 13.976], [9.355, 0.16, 6.738], [1.267, 4.969, 6.753], [10.402, 2.577, 6.663], [9.43, 6.233, 9.139], [3.481, 10.419, 5.954], [10.253, 1.352, 8.913], [1.841, 10.442, 9.687], [5.486, 6.499, 9.553], [2.72, 5.62, 6.432], [3.629, 8.661, 15.569], [6.852, 3.686, 10.332], [5.794, 1.674, 9.309], [5.105, 7.78, 11.704], [2.796, 1.228, 14.79], [7.583, 8.795, 6.153], [6.082, 9.27, 6.618], [5.414, 2.919, 10.274], [5.18, 1.247, 12.976], [9.056, 7.695, 9.694], [2.229, 6.995, 5.668], [10.418, 10.34, 11.367], [9.071, 9.065, 6.81], [2.196, 9.582, 5.383], [9.479, 1.895, 13.492], [1.453, 8.596, 7.708], [3.56, 4.339, 5.766], [7.578, 7.926, 10.367], [3.37, 10.364, 7.594], [10.211, 7.943, 10.814], [4.518, 7.212, 8.491], [3.714, 2.834, 6.452], [7.725, 2.983, 15.314], [9.26, 4.458, 10.975], [0.539, 2.069, 12.969], [7.722, 4.451, 11.429], [1.258, 3.435, 13.465], [0.563, 0.816, 10.235], [4.19, 3.807, 9.884], [3.457, 1.497, 5.523], [0.31, 9.867, 21.59], [3.814, 2.093, 21.798], [7.195, 7.88, 14.136], [7.308, 1.209, 17.965], [7.62, 3.662, 12.832], [7.313, 0.62, 23.179], [3.817, 1.279, 18.004], [7.309, 9.866, 21.592], [3.131, 10.245, 15.422], [5.485, 6.092, 19.742], [2.214, 3.464, 19.758], [5.561, 7.027, 23.61], [7.266, 5.013, 19.512], [3.812, 0.619, 23.178], [9.058, 2.262, 18.31], [7.331, 10.168, 19.472], [2.042, 7.563, 18.216], [2.061, 8.458, 22.075], [9.062, 3.211, 22.094], [9.06, 4.585, 23.564], [2.062, 1.77, 23.614], [9.03, 7.457, 18.129], [5.561, 8.457, 22.074], [0.262, 10.102, 19.467], [1.918, 2.192, 18.12], [5.584, 2.261, 18.36], [5.579, 7.679, 18.269], [3.847, 4.923, 19.465], [3.766, 10.281, 19.538], [7.31, 5.877, 23.189], [3.81, 5.878, 23.188], [5.569, 0.793, 19.771], [9.06, 7.026, 23.61], [5.56, 9.832, 23.541], [5.635, 8.796, 19.945], [2.059, 4.585, 23.563], [5.562, 3.209, 22.095], [2.298, 7.981, 16.157], [7.126, 3.738, 17.835], [0.197, 1.039, 17.75], [0.311, 5.876, 23.188], [3.386, 4.759, 15.007], [3.809, 4.617, 21.609], [0.312, 0.62, 23.178], [9.085, 0.814, 19.723], [0.302, 8.864, 17.901], [1.95, 0.789, 19.611], [0.31, 4.618, 21.608], [5.561, 4.585, 23.563], [7.312, 4.619, 21.608], [1.949, 8.749, 19.938], [0.311, 2.095, 21.799], [9.064, 9.83, 23.542], [2.06, 7.026, 23.608], [5.115, 8.242, 16.215], [3.811, 7.341, 21.793], [0.31, 7.34, 21.791], [9.061, 8.456, 22.075], [9.044, 6.018, 19.666], [8.947, 3.494, 19.896], [2.063, 3.209, 22.094], [9.062, 1.769, 23.616], [7.311, 7.34, 21.792], [7.313, 2.095, 21.8], [0.347, 6.404, 18.035], [7.201, 6.445, 18.013], [0.337, 4.956, 19.458], [5.564, 1.77, 23.617], [2.062, 9.832, 23.543], [2.158, 6.025, 19.661], [9.069, 8.724, 19.866], [3.806, 9.866, 21.59], [8.856, 5.192, 16.533], [1.851, 4.012, 15.013], [8.86, 7.581, 14.009], [3.764, 8.873, 18.186], [3.87, 6.297, 17.706], [2.797, 4.382, 11.577], [4.553, 10.326, 12.625], [3.841, 8.744, 12.427], [4.262, 3.827, 17.668], [5.921, 5.583, 15.679], [0.805, 5.185, 15.666], [4.297, 5.101, 16.392], [9.573, 7.52, 15.849], [5.557, 3.505, 19.949], [7.336, 4.476, 16.172], [5.776, 7.291, 14.808], [0.427, 9.589, 15.555], [1.462, 0.926, 13.826], [7.344, 8.889, 17.936]]}, "structure_after_r2SCAN": {"cell_angstrom": [10.5, 10.5, 29.0], "elements": "Si O O O O Si O Si O O O O O O O O Si O O O O Si Si O Si Si Si Si O O O O O O O O O Si O O O Si Si O O O Si O Si Si Si Si O O Si O O O O O O O Si Si O O Si Si O Si O O O O O O O Hf O O O O O O Hf Hf Hf Hf Hf Hf Hf O O Hf Hf Hf Hf Hf Hf Hf Hf Hf Hf O O O O O Hf O O O Hf O O Hf O O O O O O O O O O O O O Hf O O Hf O O O O O Hf O O O O O O Al Al O O Sr O Al O O O Al O O Al Al Sr O O", "tags": "0000011001100101111111111000100010000001101111100111010010010100111111102211121211121211122221211111122122122111212211122212221222112222111221121111111111111111111", "positions_angstrom": [[9.438, 1.567, 7.519], [3.667, 6.087, 7.679], [10.252, 8.343, 5.899], [7.912, 2.169, 7.672], [0.241, 3.894, 8.8], [0.456, 8.913, 11.852], [2.199, 2.411, 15.723], [0.986, 3.529, 7.427], [6.335, 0.138, 7.434], [6.973, 5.866, 11.711], [5.076, 2.386, 11.746], [3.45, 8.221, 9.202], [4.907, 9.695, 5.542], [0.935, 2.09, 11.245], [9.073, 8.654, 8.398], [0.275, 3.62, 17.829], [9.908, 5.892, 15.354], [6.784, 1.266, 13.438], [1.148, 5.58, 10.601], [4.21, 1.87, 14.09], [2.063, 8.782, 12.109], [6.308, 7.074, 10.839], [7.947, 2.403, 13.703], [4.08, 8.031, 13.962], [10.356, 5.072, 9.875], [6.342, 1.71, 7.789], [2.511, 9.424, 8.612], [1.383, 8.343, 6.102], [10.122, 8.683, 13.261], [2.467, 2.821, 7.549], [5.47, 8.047, 7.482], [5.261, 2.635, 6.973], [9.382, 5.929, 13.83], [9.355, 0.16, 6.738], [1.267, 4.969, 6.753], [10.402, 2.577, 6.663], [9.43, 6.233, 9.139], [3.481, 10.419, 5.954], [10.253, 1.352, 8.913], [1.86, 10.442, 9.69], [5.507, 6.511, 9.546], [2.72, 5.62, 6.432], [3.623, 8.711, 15.411], [6.861, 3.714, 10.291], [5.808, 1.676, 9.313], [5.161, 7.8, 11.694], [2.836, 1.281, 14.66], [7.583, 8.795, 6.153], [6.082, 9.27, 6.618], [5.421, 2.956, 10.221], [5.223, 1.272, 12.883], [9.083, 7.698, 9.674], [2.229, 6.995, 5.668], [10.431, 10.397, 11.354], [9.071, 9.065, 6.81], [2.196, 9.582, 5.383], [9.512, 1.874, 13.396], [1.453, 8.596, 7.708], [3.56, 4.339, 5.766], [7.629, 7.924, 10.395], [3.37, 10.364, 7.594], [10.275, 7.994, 10.731], [4.518, 7.212, 8.491], [3.714, 2.834, 6.452], [7.8, 2.935, 15.241], [9.274, 4.447, 10.96], [0.558, 2.1, 12.851], [7.735, 4.456, 11.396], [1.22, 3.487, 13.342], [0.591, 0.837, 10.197], [4.201, 3.832, 9.806], [3.457, 1.497, 5.523], [0.277, 10.024, 21.333], [3.782, 2.25, 21.541], [7.214, 7.903, 13.972], [7.271, 1.312, 17.721], [7.628, 3.676, 12.808], [7.28, 0.778, 22.922], [3.79, 1.357, 17.77], [7.276, 10.023, 21.334], [3.138, 10.297, 15.303], [5.462, 6.209, 19.491], [2.196, 3.592, 19.537], [5.528, 7.184, 23.352], [7.243, 5.126, 19.247], [3.78, 0.776, 22.92], [9.028, 2.385, 18.012], [7.305, 10.305, 19.216], [2.013, 7.666, 17.986], [2.028, 8.615, 21.817], [9.029, 3.368, 21.837], [9.027, 4.742, 23.306], [2.03, 1.928, 23.357], [9.008, 7.57, 17.905], [5.529, 8.614, 21.817], [0.232, 10.24, 19.208], [1.898, 2.299, 17.899], [5.543, 2.357, 18.116], [5.572, 7.774, 18.033], [3.822, 5.034, 19.207], [3.743, 10.379, 19.274], [7.278, 6.034, 22.932], [3.778, 6.035, 22.931], [5.541, 0.916, 19.535], [9.028, 7.183, 23.352], [5.527, 9.989, 23.284], [5.587, 8.931, 19.693], [2.026, 4.742, 23.306], [5.53, 3.366, 21.838], [2.269, 8.028, 15.942], [7.046, 3.85, 17.596], [0.174, 1.148, 17.486], [0.278, 6.034, 22.93], [3.398, 4.821, 14.751], [3.777, 4.774, 21.352], [0.279, 0.778, 22.92], [9.062, 0.956, 19.451], [0.291, 8.971, 17.671], [1.921, 0.911, 19.375], [0.278, 4.776, 21.35], [5.528, 4.742, 23.306], [7.279, 4.776, 21.351], [1.944, 8.888, 19.689], [0.279, 2.252, 21.542], [9.031, 9.987, 23.285], [2.027, 7.184, 23.35], [5.13, 8.279, 16.005], [3.779, 7.498, 21.535], [0.278, 7.497, 21.534], [9.029, 8.613, 21.817], [9.014, 6.144, 19.436], [8.897, 3.62, 19.621], [2.03, 3.366, 21.837], [9.03, 1.926, 23.359], [7.278, 7.497, 21.534], [7.281, 2.252, 21.543], [0.319, 6.508, 17.819], [7.196, 6.548, 17.752], [0.311, 5.074, 19.213], [5.532, 1.927, 23.359], [2.03, 9.989, 23.285], [2.142, 6.146, 19.424], [9.046, 8.872, 19.63], [3.774, 10.023, 21.332], [8.871, 5.172, 16.354], [1.861, 4.085, 14.836], [8.872, 7.594, 13.852], [3.744, 8.97, 17.912], [3.858, 6.372, 17.458], [2.844, 4.457, 11.508], [4.569, 10.367, 12.519], [3.856, 8.792, 12.289], [4.198, 3.904, 17.427], [5.92, 5.62, 15.438], [0.848, 5.256, 15.542], [4.29, 5.172, 16.146], [9.547, 7.544, 15.706], [5.516, 3.621, 19.702], [7.338, 4.515, 15.922], [5.76, 7.332, 14.568], [0.43, 9.678, 15.341], [1.519, 0.977, 13.69], [7.315, 8.998, 17.712]]}, "run_times": ["melt and quench of 2 cells with the learned potential PET-MAD, 64 runs (163 atoms): 3,071 to 5,896 s each on 4 vCPUs (AMD EPYC, Intel Xeon).", "r²SCAN relaxation, 128 runs (163 atoms): 116 to 960 s each on 16 vCPUs (AMD EPYC, Intel Xeon).", "HSE06 single point, 4 runs (163 atoms): 497 to 855 s each on 16 vCPUs (AMD EPYC, Intel Xeon)."]}